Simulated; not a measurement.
{"formula": "Ag3ReBr2F6", "space_group": "C2/m", "property": "Bader charges", "method": {"name": "r²SCAN, with Bader's analysis of the density", "program": "our DFT code", "known_error": "In our tests on over 100 crystals, our DFT code's and VASP's mean charges of an element differed by 0.01 e in the median, and by about 0.3 e at most, in perchlorates, where our DFT code's match a calculation with all the electrons."}, "notes": ["Sites are numbered by element in the order of the structure's list, and are given only where an element's atoms differ by 0.05 e or more.", "A Bader charge is not an oxidation state: in a salt it's usually smaller, and in an alloy it also counts how the atoms share the space.", "Our own script averages the atoms' charges, and gives any maximum of the density on a bond between two like atoms of a non-metal or metalloid to those atoms.", "The values leave out spin–orbit coupling.", "The remaining notes are on the crystal's structure and ground state.", "The magnetic orders were compared without spin–orbit coupling, which is strong on Re, and can change which is lowest.", "r²SCAN can choose the wrong magnetic order, or give one to a crystal that really has none."], "caution": "The crystal's structure or ground state is in some doubt; see the notes after the results.", "structure": {"cell": {"a": 13.75, "b": 7.13, "c": 4.591, "beta": 91.29}, "sites": [["Ag", "2a", 0, 0, 0], ["Ag", "4f", 0.25, 0.25, 0.5], ["Re", "2d", 0, 0.5, 0.5], ["Br", "4i", 0.1849, 0, 0.1354], ["F", "4i", 0.3823, 0, 0.7135], ["F", "8j", 0.0595, 0.311, 0.7309]], "relaxed_in": "r²SCAN", "starting_structure": "a calculated one from the Alexandria database"}, "values": {"mean_charges_e": {"Ag": 0.63, "Re": 2.89, "Br": -0.43, "F": -0.65}, "charges_of_unlike_sites_e": {"Ag1": 0.66, "Ag2": 0.61}, "mean_basin_volumes_Å3": {"Ag": 21.9, "Re": 10.3, "Br": 31.7, "F": 14.3}}, "ground_state": {"method": "r²SCAN", "program": "our DFT code", "energy_above_hull_meV_per_atom": 0, "magnetic_order": "antiferromagnetic", "kind_of_order_is_decided_in_this_method": false}, "notes_on_the_results": {"notes": ["The remaining notes are on the crystal's structure and ground state.", "The magnetic order is undecided, since the lowest states are too close to rank with confidence.", "The gap depends on the order: in r²SCAN and on the same k-points, another state, with a net moment of 2.0 μB per formula unit, has a gap that is 0.06 eV narrower.", "Without a U, the gap in r²SCAN of a compound with moments on an open d shell can be several times too narrow."]}, "run_times": {"this_property": ["Our DFT code, r²SCAN single point with Bader charges (24 atoms, 96 k-points, spin-polarised): 80 s on 16 vCPUs (Intel Xeon)."]}}